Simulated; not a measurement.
{"formula": "Ag3Ga2Al6", "space_group": "R-3m", "property": "electric field gradients and quadrupole couplings", "method": {"name": "r²SCAN", "program": "dft", "known_error": "In our tests on 74 crystals, 83 quadrupole couplings of various elements lay typically 10% from the measured ones, and within 25% four times in five, though small ones can be far off."}, "notes": ["The gradients are for atoms at rest. Vzz is the tensor's principal value of largest size. A coupling is the size of eQVzz/h, for the isotope's tabulated quadrupole moment Q (Stone, IAEA, INDC(NDS)-0833, 2021). A site's number counts its element's sites in the structure's order."], "caution": "Some of these results are doubtful; see the notes after them.", "structure": {"cell": {"a": 2.922, "c": 73.347}, "sites": [["Ag", "3a", 0, 0, 0], ["Ag", "6c", 0, 0, 0.2727], ["Ga", "6c", 0, 0, 0.4543], ["Al", "6c", 0, 0, 0.0907], ["Al", "6c", 0, 0, 0.1819], ["Al", "6c", 0, 0, 0.3636]], "relaxed_in": "r²SCAN", "starting_structure": "a calculated one from the Alexandria database"}, "values": {"sites": {"Ag1": {"Vzz_1e21_V_per_m2": -2.8, "asymmetry": 0.0}, "Ag2": {"Vzz_1e21_V_per_m2": -2.07, "asymmetry": 0.0}, "Ga": {"Vzz_1e21_V_per_m2": -4.96, "asymmetry": 0.0, "isotope": "69Ga", "quadrupole_coupling_size_MHz": 20.5, "highest_NQR_line_MHz": 10.3}, "Al1": {"Vzz_1e21_V_per_m2": -0.37, "asymmetry": 0.0, "Vzz_axis": "along c", "isotope": "27Al", "quadrupole_coupling_size_MHz": 1.32, "highest_NQR_line_MHz": 0.397}, "Al2": {"Vzz_1e21_V_per_m2": 0.01}, "Al3": {"Vzz_1e21_V_per_m2": -0.93, "asymmetry": 0.0, "Vzz_axis": "along c", "isotope": "27Al", "quadrupole_coupling_size_MHz": 3.3, "highest_NQR_line_MHz": 0.991}}}, "ground_state": {"method": "r²SCAN", "program": "dft", "energy_above_hull_meV_per_atom": 48, "magnetic_order": "none"}, "notes_on_the_results": {"notes": ["At Al2, a coarser mesh of k-points changes the gradient by 189%.", "By Löwdin's projections, Al1's p orbital along the axis of Vzz holds 0.79 electrons, and the two across it 0.69 each on average; Al2's p orbital along the axis of Vzz holds 0.65 electrons, and the two across it 0.66 each on average; Al3's p orbital along the axis of Vzz holds 0.98 electrons, and the two across it 0.73 each on average. These counts move charge from anions to cations, so they compare only between sites with like neighbours, and to about 0.03 electron. In our tests such counts followed large changes of a gradient, but not always those of about 10%.", "At Ag1, Ag2 and Ga, a coarser mesh of k-points may change the gradient by up to a quarter, or by 0.04 × 10²¹ V/m² where it is small.", "At Al2 the asymmetry comes out as 0.00, with Vzz along c, and 27Al's coupling and highest NQR line as 0.031 and 0.009 MHz. Only Vzz is given as a value, and it shows only that the gradient is near zero, since in a metal so small a one may be mostly the k-mesh's noise."]}, "run_times": {"this_property": ["r²SCAN single point with electric field gradients (11 atoms, 1,156 k-points): 12 s on 16 vCPUs (AMD EPYC).", "r²SCAN single point with electric field gradients (11 atoms, 625 k-points): 19 s on 4 vCPUs (AMD EPYC).", "r²SCAN single point (11 atoms, 625 k-points): 30 s on 4 vCPUs (AMD EPYC).", "Together these used 6.5 vCPU-minutes."]}}